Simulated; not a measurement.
{"formula": "FeRuS2", "space_group": "P-4m2", "property": "plasma frequency and Fermi velocity", "method": {"name": "r²SCAN+rVV10", "program": "The DFT code and BoltzTraP2 26.3.1", "known_error": "In our tests on 28 metals, its plasma frequencies missed the measured ones by 13% in the median and were mostly too high, most of all in the magnets Fe and FeSn, at 1.7 and 2.6 times the measured."}, "notes": ["BoltzTraP2 interpolated the bands from 17010 irreducible k-points. The sums over the Fermi surface are at 300 K, without spin–orbit coupling. The plasma frequency is Drude's, unscreened. All electrons are taken to have one mean free path λ, which isn't calculated. Correlations that make electrons heavier are left out.", "These are the figures of the magnetic order that is given, and can change much with that order.", "The remaining notes are on the crystal's structure and ground state.", "r²SCAN+rVV10 can give a metal moments that are too large, or that the real one lacks, and can choose the wrong order.", "r²SCAN puts the magnetic metals Cr, Fe and Co too low in energy beside many of their compounds, so this crystal's energy above the hull may be too high."], "caution": "Some of these results are doubtful; see the notes after them.", "structure": {"cell": {"a": 3.779, "c": 4.896}, "sites": [["Fe", "1a", 0, 0, 0], ["Ru", "1b", 0.5, 0.5, 0], ["S", "2g", 0, 0.5, 0.2572]], "relaxed_in": "r²SCAN+rVV10", "starting_structure": "a calculated one from the Alexandria database"}, "values": {"plasma_frequency_eV": 0.9, "rms_fermi_velocity_1e5_m_per_s": 3.16, "resistivity_times_mean_free_path_1e-16_ohm_m2": 199, "lowest_plasma_frequency_eV": 0.32, "highest_plasma_frequency_eV": 1.08, "resistivity_times_mean_free_path_along_best_axis_1e-16_ohm_m2": 138, "resistivity_times_mean_free_path_along_worst_axis_1e-16_ohm_m2": null}, "ground_state": {"method": "r²SCAN+rVV10", "program": "dft", "energy_above_hull_meV_per_atom": 190, "magnetic_order": "antiferromagnetic"}, "notes_on_the_results": {"notes": ["The plasma frequency is 1.08 eV in the ab plane and 0.32 along c, with a root mean square of 0.90. On their own k-mesh, these sums have 0.054 states per eV and atom at the Fermi level.", "The resistivity times λ is 138 × 10⁻¹⁶ Ω m² in the ab plane and 1600 along c, with a harmonic mean of 199. A product of over 999 isn't given as a value, since it is only rough, and the k-mesh's noise can make it far too low.", "In this method it has few carriers, whose number rests on a slight overlap of the bands, so these figures are only rough.", "The remaining notes are on the crystal's structure and ground state.", "The ground state's bands, in r²SCAN+rVV10, touch or overlap only slightly, and that functional can close a real gap."]}, "run_times": {"this_property": ["r²SCAN+rVV10 single point with band energies, 36 runs (8 atoms, 1,568 k-points, spin-polarised): from 15 s (bands at 63 k-points) to 62 s (bands at 1,001 k-points) on 16 vCPUs (AMD EPYC), summing to 28 min.", "BoltzTraP2, band interpolation and Boltzmann transport, 5 runs (8 atoms, 8 bands): from 3 s (63 irreducible k-points) to 44 s (2,288 irreducible k-points) on 4 vCPUs (AMD EPYC), summing to 66 s.", "BoltzTraP2, band interpolation and Boltzmann transport, 2 runs (8 atoms, 8 bands): 3.0 min (6,156 irreducible k-points) and 27 min (17,010 irreducible k-points) on 32 vCPUs (AMD EPYC).", "Together these used 23 vCPU-hours."]}}